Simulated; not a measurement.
{"formula": "AcIBr2", "space_group": "Cmcm", "property": "refractive index and optical absorption", "method": {"name": "r²SCAN+rVV10 by independent particles, moved to HSE06's gap, without excitons, local fields, phonons or spin–orbit coupling", "program": "dft", "known_error": "In our tests on 54 crystals with direct gaps over 1.2 eV, it missed the refractive index measured below the gap by 3% on average, while Abbe numbers were about a quarter too high, and absorption near the edge was often only half the measured."}, "notes": ["If p, d or f levels of I form a band edge, spin–orbit coupling mixes them, which can brighten a weak or forbidden transition, though not one that parity forbids, and can shrink the spread between polarisations.", "The onsets share the error of HSE06's gap. In our tests on 150 semiconductors to which it gave 1 to 4 eV, HSE06 missed the measured gap by 0.3 eV on average, and was up to about 1 eV too narrow in ionic ones.", "Coordinates of k are in the reciprocal axes of the conventional cell.", "The remaining notes are on the crystal's structure and ground state.", "The gap of a halide in r²SCAN+rVV10 is typically 25 to 35% too narrow, by our tests.", "With spin–orbit coupling a gap in r²SCAN+rVV10 is usually too narrow, so it needn't be nearer the real one than the gap without."], "caution": "Some of these results are doubtful; see the notes after them.", "values": {"refractive_index_at_long_wavelengths": 2.1, "electronic_permittivity": 4.42, "refractive_index_at_589_nm": 2.17, "refractive_index_at_589_nm_by_polarisation": {"along a": 2.19, "along b": 2.18, "along c": 2.13}, "birefringence_at_long_wavelengths": 0.06, "birefringence_at_589_nm": 0.068, "abbe_number": 25, "onset_of_direct_absorption_at_1_per_μm_eV": 4.71, "onset_above_band_gap_eV": 0.91, "onset_of_direct_absorption_at_10_per_μm_eV": 5.19, "direct_absorption_at_589_nm_per_μm": 0, "efficiency_of_an_ideal_solar_cell_0.5_μm_thick_by_direct_absorption_percent": 0.0}, "structure": {"cell": {"a": 4.768, "b": 12.095, "c": 9.397}, "sites": [["Ac", "4c", 0, 0.2619, 0.25], ["I", "4c", 0, 0.5589, 0.25], ["Br", "8f", 0, 0.148, 0.5595]], "relaxed_in": "r²SCAN+rVV10", "starting_structure": "a calculated one from the Alexandria database"}, "ground_state": {"method": "r²SCAN+rVV10", "program": "dft", "energy_above_hull_meV_per_atom": 5, "magnetic_order": "none"}, "notes_on_the_results": {"notes": ["Every transition is moved up by 0.53 eV, which makes the least direct gap 4.01 eV, as in HSE06. The band gap in HSE06 is 3.80 eV, and without phonons nothing is absorbed between the two.", "The transition across r²SCAN+rVV10's least direct gap, at a point near k = (0, 0.96, 0), is weak: its Kane energy 2|p|²/m is 0.18 eV, as a mean over polarisations (0.00 along a, 0.00 along b and 0.55 along c). That is summed over the 2 transitions within about 0.03 eV of the lowest. The first transition at that point whose mean Kane energy is 1 eV or more lies 1.35 eV higher.", "Direct absorption that is under 1 per μm, but can still matter in a thick piece, begins at the least direct gap of 4.01 eV.", "Some polarisation reaches 1 per μm at 4.69 eV, and at 4.81 eV all of them do, a spread of 0.11 eV. By axis, it is first reached at 4.69 eV along a, 4.71 eV along b and 4.81 eV along c.", "Up to 11 eV, the mean ε₂, smoothed by 0.1 eV, has peaks of 8.5 at 6.8 eV and 8.3 at 7.6 eV.", "Spin–orbit coupling, which is left out, narrows the least direct gap by 0.10 eV, and may move the onsets by as much.", "The remaining notes are on the crystal's structure and ground state.", "The crystal's relaxation moved far from the starting structure.", "The crystal's strongest bonds, judged by their lengths, formed layers before its relaxation, and now form a three-dimensional network."]}, "run_times": {"this_property": ["HSE06 single point with band energies (8 atoms, 24 k-points, bands at 4 k-points): 32 s on 16 vCPUs (Intel Xeon).", "r²SCAN+rVV10 single point with independent-particle optics, 2 runs (8 atoms, 72 k-points): 47 s (1 k-point for the optics, 44 empty bands) and 8.8 min (71 empty bands, k·p interpolation between the k-points) on 4 vCPUs (Intel Xeon).", "Together these used 47 vCPU-minutes."]}}